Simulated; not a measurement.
{"title": "On bare monoclinic ZrO₂(-111), one Zr atom takes 1 SCH₃", "sort": "removal by an acid", "process": "A model of a step in thermal atomic layer etching. Materials and reagents are varied systematically, so this pair needn't be a known or workable etch.", "surface": "bare monoclinic ZrO₂(-111). The reacting atom is one of the top Zr atoms, chosen for its low coordination. It starts with 6 O as neighbours.", "notation": "Each energy is that of its equation's right side less the left, so it's negative where energy is released. What isn't in square brackets is a gas.", "series": [{"series": "On oxides, a metal atom takes 1 SCH₃", "what_changes": "the surface", "here": "bare monoclinic ZrO₂(-111)"}, {"series": "On bare monoclinic ZrO₂(-111), one Zr atom takes 1 of an anionic ligand", "what_changes": "the ligand", "here": "SCH₃"}, {"series": "On bare monoclinic ZrO₂(-111), one Zr atom takes one SCH₃ after another", "what_changes": "their number", "here": 1}], "method": {"slab": "The slab was cut from the bulk crystal, with 3 trilayers, of which the lowest is held. Its back is bare and relaxed. For this record DFT relaxed all but the 36 held atoms of the slab's 108 (Zr₃₆O₇₂), in a periodic cell of 11.97 by 12.18 Å at 114° (1.33 nm²) that is 27.5 Å high.", "dft": "Plane-wave PAW DFT in our DFT code, with a cutoff of 570 eV (around which the plane waves fade out), the Γ point alone, Gaussian smearing of 0.02 eV and a dipole correction. Each gas is one molecule in a box, at the same cutoff. Structures were converged on r²SCAN+rVV10's own forces, to 0.03 eV/Å unless a doubt says otherwise, by our optimiser, in which a learned potential only chooses the next point. Each energy is then a single point with a search for lower electronic states, magnetic ones included. The values in HSE06-D3(BJ), rev-vdW-DF2, RPBE and ωB97M-V are such single points on r²SCAN+rVV10's structures, and not those methods' own minima or saddles. RPBE has no dispersion term, so can put a state that dispersion binds, as it does a large adsorbed molecule, far too high.", "search": "Each changed surface was searched with the potential PET-MAD-S 1.6, learned from r²SCAN without spin, with D3(BJ) added, in 432 relaxations from random starts, short hot dynamics, ligands placed anew, hops of anions and hops of protons. Only forms in which every ligand is whole and bonded to the reacting atom, and no other metal atom has moved by over 1.6 Å, were counted. Those counts include a deeper search, from new starts and with more moves of anions, for the surface with 1 SCH₃ on its Zr atom and 1 H on its O atoms. Molecules' shapes and spins were searched with the learned potential OrbMol-v2. DFT relaxed the lowest one or few of each, and its own lowest is given. A lower form may exist."}, "known_errors": ["This sort missed our check against whether acetylacetone etches oxide powders continuously, a little or not at all, which tests only an order. Over 9 cases, the energy of an atom's whole removal from one flat face in r²SCAN+rVV10 put 7 of 20 like pairs (35%) in the measured order, where the mark was 75% and chance gives 50%. So these energies alone don't tell which oxides an acid etches. No other acid was tested. Split afterwards, 4 of 6 pairs of one valence were right, but only 3 of the other 14. The likely reason is that these energies lack the entropy of the gas that is used up, and so favour a metal that takes more ligands.", "A search with twice the effort and another seed led DFT to a form of one of the changed surfaces over 0.1 eV lower in 11 of 46 repeated cases (by up to 1.33 eV). Those repeats were made without any deeper search. On halides, slabs with 1.5 to 2.1 times the atoms changed 12 cases' energies by 0.076 eV on average (2.1% of their mean size), and by at most 0.22. VASP, on the same structures and where it found the same total moments, changed 26 cases' energies by 0.035 eV on average (1.3% of their mean size), and by at most 0.18. A finer k-mesh changed 24 cases' energies by 0.007 eV on average (0.2% of their mean size), and by at most 0.08.", "With two or more ligands on the atom, one search alone can miss a far lower form. ", "Molecules and crystals passed our check of the changes between like cases, against measured or tabulated enthalpies, which include the vibrations that these energies lack. r²SCAN+rVV10's mean errors, with their shares of the enthalpies' mean size, were 0.17 eV (5%) for 19 sublimations of halides, 0.10 eV (9%) for 13 gaseous dimers and adducts, 0.31 eV (33%) for 9 gas reactions that each exchange two to four F for Cl (half of it from InF₃ alone) and 0.33 eV (35%) for 4 reactions that form gaseous acetylacetonates. In the first two groups its values mostly lie above the enthalpies. On r²SCAN+rVV10's structures the four shares were 4, 8, 50 and 52% in HSE06-D3(BJ); 11, 10, 39 and 46% in rev-vdW-DF2; 43, 42, 41 and 53% in RPBE; 4, 5, 35 and 24% in ωB97M-V.", "Energies are electronic ones, extrapolated to no smearing, with no zero-point, thermal or entropy terms and no spin–orbit coupling. They hold for this slab and coverage, and the slab's size wasn't varied for this case.", "These are differences between minima. No barrier was calculated, nor any decomposition of the ligands, and each gas is the one written molecule, though some would condense or form larger ones."], "values": [{"quantity": "energy to take up the last ligand from its acid", "definition": "[the starting surface] + CH₃SH → [the surface with 1 SCH₃ on its Zr atom and 1 H on its O atoms]", "eV": {"r²SCAN+rVV10": -1.8, "HSE06-D3(BJ)": -1.95, "rev-vdW-DF2": -1.56, "RPBE": -0.67, "ωB97M-V": -1.85}, "agreement": "The 4 methods with dispersion agree on the sign, and span 0.39 eV, or 22% of r²SCAN+rVV10's value. RPBE, without dispersion, has the same sign as r²SCAN+rVV10."}], "states": {"about": "All of these are r²SCAN+rVV10's, unless a key names another method. An atom's number is its place in the cell, and a bonded neighbour is any atom within about 1.3 times the sum of the covalent radii. A slab's gap and edges are those of the whole thin slab at its k-points, surface states and underside included, so they aren't the material's own. The dipole is the whole cell's, and is positive where its positive end is on top. Numbers differ from state to state. Positions are those of the reacting atom, its ligands and their bonded neighbours, or of the atoms around a vacancy, with the vacuum along +z.", "each": [{"state": "the starting surface", "formula": "Zr₃₆O₇₂", "bonded_neighbours_Å": {"Zr99": "O106 1.98, O75 2.00, O96 2.13, O78 2.26, O105 2.27, O102 2.28"}, "bonds_that_tie_it_to_the_surface_Å": {"Zr99": [1.98, 2.0, 2.13, 2.26, 2.27, 2.28]}, "bader_charges_e": {"Zr99": 2.65}, "gap_eV": {"r²SCAN+rVV10": 4.17, "HSE06-D3(BJ)": 5.26}, "band_edges_from_the_vacuum_eV": {"r²SCAN+rVV10": {"highest_filled": -6.88, "lowest_empty": -2.71}, "HSE06-D3(BJ)": {"highest_filled": -7.57, "lowest_empty": -2.31}}, "dipole_e_Å": 0.0, "positions_Å": "O75 -0.26 2.79 12.31; O78 -3.07 3.64 12.66; O96 0.11 5.24 13.88; Zr99 -1.19 3.55 13.91; O102 -2.42 1.66 14.27; O105 -2.34 5.45 14.36; O106 0.34 2.67 14.81"}, {"state": "the surface with 1 SCH₃ on its Zr atom and 1 H on its O atoms", "formula": "Zr₃₆CH₄SO₇₂", "other_starts_relaxed_by_dft_lie_higher_by_eV": [0.12, 0.21], "bonded_neighbours_Å": {"Zr99": "O75 2.10, O78 2.13, O96 2.14, O106 2.19, O105 2.21, O102 2.23, S109 2.76", "H114": "O106 0.96"}, "bonds_that_tie_it_to_the_surface_Å": {"Zr99": [2.1, 2.13, 2.14, 2.19, 2.21, 2.23]}, "ligands'_bonds_to_metal_atoms_Å": ["SCH₃: S109–Zr89 2.68, S109–Zr99 2.76"], "rise_from_its_starting_place_Å": 0.04, "bader_charges_e": {"Zr99": 2.65, "S109": -0.61, "sum over the ligands": -0.59}, "gap_eV": {"r²SCAN+rVV10": 3.58, "HSE06-D3(BJ)": 4.47}, "band_edges_from_the_vacuum_eV": {"r²SCAN+rVV10": {"highest_filled": -6.1, "lowest_empty": -2.52}, "HSE06-D3(BJ)": {"highest_filled": -6.59, "lowest_empty": -2.12}}, "dipole_e_Å": 0.15, "positions_Å": "O75 -0.23 2.76 12.38; O78 -3.03 3.65 12.67; Zr89 -4.24 2.08 13.52; O96 0.10 5.19 13.89; Zr99 -1.33 3.60 13.95; O102 -2.17 1.53 14.00; O105 -2.33 5.53 14.32; O106 0.39 2.68 14.94; S109 -3.24 2.96 15.84; C110 -4.07 4.28 16.78; H111 -5.11 4.37 16.48; H112 -3.58 5.24 16.60; H113 -4.02 4.02 17.83; H114 0.18 2.02 15.61"}, {"state": "CH₃SH", "formula": "CH₄S", "bonded_neighbours_Å": {"H1": "S2 1.34"}, "bader_charges_e": {"H1": -0.06, "S2": 0.02}}]}, "run_times": ["r²SCAN+rVV10 relaxation in our DFT code, with the learned potential PET-MAD choosing the steps, 4 runs (108 to 114 atoms): 32 to 157 s each on 16 vCPUs (AMD EPYC, Intel Xeon).", "r²SCAN+rVV10 single point in our DFT code, with a search for lower electronic states, 4 runs (108 to 114 atoms): 66 to 203 s each on 16 vCPUs (AMD EPYC, AMD EPYC 9755, Intel Xeon).", "search for low forms with the learned potential PET-MAD and D3(BJ), 3 runs (111 to 114 atoms): 1,216 to 3,168 s each on 16 vCPUs (AMD EPYC, Intel Xeon).", "search for low forms with the learned potential PET-MAD and D3(BJ), 2 runs (108 to 111 atoms): 1,792 to 2,085 s each on 32 vCPUs (AMD EPYC, Intel Xeon).", "rev-vdW-DF2 single point in our DFT code, with a search for lower electronic states, 2 runs (108 to 114 atoms): 32 to 91 s each on 16 vCPUs (AMD EPYC, Intel Xeon).", "RPBE single point in our DFT code, with a search for lower electronic states, 2 runs (108 to 114 atoms): 24 to 59 s each on 16 vCPUs (AMD EPYC).", "HSE06-D3(BJ) single point in our DFT code, with a search for lower electronic states (108 atoms): 20 s on one H200.", "ωB97M-V single point in our DFT code, with a search for lower electronic states (108 atoms): 36 s on one H200.", "HSE06-D3(BJ) single point in our DFT code, with a search for lower electronic states (114 atoms): 408 s on 16 vCPUs (Intel Xeon).", "ωB97M-V single point in our DFT code, with a search for lower electronic states (114 atoms): 1,508 s on 16 vCPUs (AMD EPYC).", "search for a molecule's low forms with the learned potential OrbMol-v2 (6 atoms): 11 s on 8 vCPUs (AMD EPYC).", "r²SCAN+rVV10 relaxation of a molecule in our DFT code, with the learned potential OrbMol-v2 choosing the steps (6 atoms): 18 s on 16 vCPUs (AMD EPYC).", "r²SCAN+rVV10 single point of a molecule in our DFT code, with a search for lower electronic states (6 atoms): 41 s on 8 vCPUs (AMD EPYC).", "rev-vdW-DF2 single point of a molecule in our DFT code, with a search for lower electronic states (6 atoms): 25 s on 8 vCPUs (AMD EPYC).", "RPBE single point of a molecule in our DFT code, with a search for lower electronic states (6 atoms): 13 s on 8 vCPUs (AMD EPYC).", "HSE06-D3(BJ) single point of a molecule in our DFT code, with a search for lower electronic states (6 atoms): 25 s on 8 vCPUs (AMD EPYC).", "ωB97M-V single point of a molecule in our DFT code, with a search for lower electronic states (6 atoms): 85 s on 8 vCPUs (AMD EPYC)."]}